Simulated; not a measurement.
{"formula": "La2Ir4InSb3", "space_group": "P-4m2", "property": "Mössbauer parameters", "of": {"nucleus": "121Sb"}, "method": {"name": "r²SCAN", "program": "dft", "known_error": "In our tests its isomer shifts missed 16 measured ones by 0.5 mm/s on average, and its quadrupole couplings missed 83 measured ones of various elements, three of them Sb's, by 10% in the median."}, "notes": ["The parameters are for atoms at rest. Velocities are for the γ ray of 37.13 keV. The coupling is eQVzz, for the ground level's tabulated quadrupole moment Q of −543 mb (Stone, IAEA, INDC(NDS)-0833, 2021). A site's number counts its element's sites in the structure's order.", "The isomer shift is against InSb, from the density at the nucleus by a straight line that is fitted to the measured shifts of 16 sites. In our tests that line put InSb itself at +0.47 mm/s, and not at zero. How well it ranks similar crystals hasn't been tested.", "Spin–orbit coupling is left out, which can move the gradients at and beside Ir, In and Sb. In our tests it moved some heavy elements' by next to nothing, and Bi's in Bi₂Se₃ by over half."], "structure": {"cell": {"a": 4.426, "c": 11.062}, "sites": [["La", "2g", 0, 0.5, 0.2507], ["Ir", "1a", 0, 0, 0], ["Ir", "1b", 0.5, 0.5, 0], ["Ir", "2g", 0, 0.5, 0.6358], ["In", "1c", 0.5, 0.5, 0.5], ["Sb", "1d", 0, 0, 0.5], ["Sb", "2g", 0, 0.5, 0.867]], "relaxed_in": "r²SCAN", "starting_structure": "a calculated one from the Alexandria database"}, "values": {"sites": {"Sb1": {"isomer_shift_mm_per_s": 2.26, "quadrupole_coupling_mm_per_s": 2.23, "Vzz_1e21_V_per_m2": -5.08, "asymmetry": 0, "Vzz_axis": "along c"}, "Sb2": {"isomer_shift_mm_per_s": 2.64, "quadrupole_coupling_mm_per_s": 2.85, "Vzz_1e21_V_per_m2": -6.5, "asymmetry": 0.12, "Vzz_axis": "along c (towards a neighbouring Ir)"}}, "mean_isomer_shift_mm_per_s": 2.52}, "ground_state": {"method": "r²SCAN", "program": "dft", "energy_above_hull_meV_per_atom": 15, "magnetic_order": "none"}, "notes_on_the_results": {"notes": ["By Löwdin's projections, Sb1's valence shell holds 1.45 s and 3.34 p electrons, of which the p orbital along the axis of Vzz holds 1.17 electrons, and the two across it 1.08 each on average; Sb2's valence shell holds 1.50 s and 3.40 p electrons, of which the p orbital along the axis of Vzz holds 1.14 electrons, and the two across it 1.13 each on average. These counts move charge from anions to cations, so they compare only between sites with like neighbours, and to about 0.03 electron. In our tests an imbalance of under 0.2 electron followed the gradient poorly. In a few test crystals an s electron was worth about −19 mm/s of shift, and a p electron +1."]}, "run_times": {"this_property": ["r²SCAN single point with electric field gradients (10 atoms, 1,960 k-points): 34 s on 16 vCPUs (AMD EPYC).", "r²SCAN single point with electric field gradients (10 atoms, 800 k-points): 56 s on 4 vCPUs (AMD EPYC).", "r²SCAN single point (10 atoms, 384 k-points): 37 s on 4 vCPUs (AMD EPYC).", "Together these used 15 vCPU-minutes."]}}